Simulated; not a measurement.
{"formula": "HgCd2Se3", "space_group": "Cc", "property": "point defect", "of": {"defect": "Se vacancy", "site": ["Se", "4a", 0.3732, 0.4159, 0.1234]}, "method": {"name": "DD-RSH-CAM supercell at one k-point, with the atoms held where r²SCAN+rVV10 left them after a search in PBEsol, and corrected for its size", "program": "VASP 6.6.1, with our DFT code for the band gap and the permittivities, and pydefect 0.10.1 for the correction", "known_error": "Seven anion vacancies' levels were 0.2 eV from measured ones on average."}, "notes": ["Those differ slightly, which adds to the error of any difference between the runs, and can by itself fail a check.", "Only the nearest neighbours are listed, so longer bonds may be left out.", "The remaining notes are on the crystal's structure and ground state.", "With spin–orbit coupling a gap in r²SCAN+rVV10 is usually too narrow, so it needn't be nearer the real one than the gap without."], "caution": "Some of these results are doubtful; see the notes after them.", "values": {"host_band_gap_eV": 1.27, "stable_charges": [2, 0], "further_charges_may_be_stable": true, "transition_levels": [{"charges": "+2/0", "above_valence_band_eV": 1.15, "below_conduction_band_eV": 0.13}]}, "structure": {"cell": {"a": 7.488, "b": 12.97, "c": 7.495, "beta": 109.52}, "sites": [["Hg", "4a", 0, 0.0839, 0], ["Cd", "4a", 0.0005, 0.25, 0.5007], ["Cd", "4a", 0.4986, 0.083, 0.5007], ["Se", "4a", 0.3732, 0.4159, 0.1234], ["Se", "4a", 0.3744, 0.2486, 0.627], ["Se", "4a", 0.3773, 0.0836, 0.127]], "relaxed_in": "r²SCAN+rVV10", "starting_structure": "a calculated one from the Alexandria database"}, "ground_state": {"method": "r²SCAN+rVV10", "program": "our DFT code", "energy_above_hull_meV_per_atom": 12, "magnetic_order": "none"}, "notes_on_the_results": {"notes": ["Charges from +2 to 0 were calculated, in a supercell of 48 atoms whose images lie 11.4 Å apart. There, at one mean-value k-point, away from Γ, VASP relaxed nine defect structures with PBEsol, and then, with r²SCAN+rVV10, the best at each charge that the defect held. A relaxation stops, often at its first step in the second functional, once it is predicted to gain under 4 meV more in the first or 8 meV in the second, and that gain is counted. One that runs out of steps may have up to 50 meV left. The size correction (after Kumagai and Oba) uses a static permittivity of 12.6 to 13.7 by axis, from our DFT code's perturbation theory with r²SCAN. That functional gives this crystal a direct gap of only 0.48 eV, so the permittivity is a rough one, from a coarse k-mesh that avoids the points of high symmetry. Of three sites it is on the one that is lowest at a charge of +2, by 0.19 and 0.20 eV in PBEsol. Its other charges were started only there, and on another site its levels may differ.", "VASP then ran DD-RSH-CAM on three of the defect's structures and on the perfect cell, with the atoms held. Those are the states that were stable in r²SCAN or might become so, and the hybrid hasn't tested any other charge. The valence-band top is the perfect cell's highest level, moved by r²SCAN's step from its k-point to the true top, and the gap of 1.3 eV is DD-RSH-CAM's by our DFT code. These values leave out spin–orbit coupling, which narrows the ground state's gap by 0.10 eV. DD-RSH-CAM's share of exact exchange falls from 100% at short range to 12% at long range, which is the inverse of the crystal's electronic permittivity, and is half way between at 0.4 Å.", "As the Fermi level rises through the gap, the defect's charge goes from +2 to 0. (+2/0) lies 1.15 eV above the valence-band top and 0.13 eV below the conduction-band bottom. It takes more than one electron at once (negative U), and there the charge +1 lies 0.10 eV higher by a hydrogen-like estimate. No negative state was found to be stable in the gap.", "Counting from the valence-band top, the study from r²SCAN+rVV10's energies, in HSE06's gap of 0.9 eV, has (+2/0) at 0.67 eV. That puts (+2/0) 0.27 eV below HSE06's conduction-band bottom.", "At a charge of +2, its 2 nearest Cd (at first 2.64 Å away) move about 0.65 Å outwards, and its 2 nearest Hg (at first 2.66 Å away) move about 0.65 Å outwards. At a charge of 0, one Hg atom nearby moves 1.0 Å towards the site, and then has 1 Hg at 2.72 Å and 3 Se at 2.81 to 2.95 Å, while one other Hg atom moves 0.9 Å towards the site.", "No run was made at a negative charge, since the search stops where PBEsol shows no level of the defect's own for more electrons, so such a state isn't ruled out.", "The remaining notes are on the crystal's structure and ground state.", "In r²SCAN+rVV10, a gap as narrow as this crystal's is often half the real one, or less."]}, "run_times": {"this_property": ["Our DFT code, r²SCAN DFPT permittivity and Born charges with their ground state (12 atoms, 5×5×5 k-mesh, further k-points of its own for the field's response): 3.6 min on 16 vCPUs (AMD EPYC).", "Our DFT code, RPA@r²SCAN dielectric matrix at one q-point with its ground state (12 atoms, 3 k-points, 1,431 empty bands, 150 eV screening cutoff): 66 s on 16 vCPUs (AMD EPYC).", "Our DFT code, DD-RSH-CAM single point (12 atoms, 60 k-points): 4.1 min on 32 vCPUs (AMD EPYC).", "Our DFT code, r²SCAN single point, 2 runs (12 atoms): 16 s (3×3×3 k-mesh) and 46 s (5×5×5 k-mesh) on 4 vCPUs (AMD EPYC).", "Our DFT code, r²SCAN single point with band energies (12 atoms, 84 k-points, bands at 136 k-points): 34 s on 16 vCPUs (AMD EPYC).", "Our DFT code, r²SCAN single point with band energies, 2 runs (12 atoms): 28 s (63 k-points, bands at 4 k-points) and 34 s (84 k-points, bands at 5 k-points) on 4 vCPUs (AMD EPYC).", "Our DFT code, HSE06 single point (12 atoms, 60 k-points): 2.1 min on 32 vCPUs (AMD EPYC).", "Our DFT code, r²SCAN DFPT permittivity and Born charges with their ground state (12 atoms, 3×3×3 k-mesh): 4.6 min on 16 vCPUs (AMD EPYC).", "Our DFT code, r²SCAN DFPT Γ-point phonons with their ground state (12 atoms, 3×3×3 k-mesh): 34 min on 16 vCPUs (AMD EPYC).", "pydefect, finite-size charge corrections, 10 runs: 1 to 3 s each on 4 vCPUs (AMD EPYC), summing to 22 s.", "Its runs, timed or not, include those on the perfect crystal, and the semilocal search for the defect's structures."]}}